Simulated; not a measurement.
{"formula": "LaInPO", "space_group": "R-3m", "property": "electronic permittivity and Born charges", "method": {"name": "HSE06 perturbation theory, with the ions held, on the structure from r²SCAN", "program": "dft", "known_error": "In our tests of HSE06 on 19 crystals without moments, the electronic permittivity was typically 2% from the measured one, and at worst 35% too low."}, "notes": ["Those differ slightly, which adds to the error of any difference between the runs, and can by itself fail a check.", "The indices and the reflectance, at normal incidence, hold well below the gap and above the vibrations, and the polarisability is by Clausius and Mossotti's relation. A single permittivity is a mean over directions, and the single index and the reflectance follow from the mean electronic permittivity. The principal indices are listed lowest first, and the birefringence is their spread.", "Tensors have x along a and y in the plane of a and b, and a Born tensor is that of the atom at its site's listed position, with a row for each direction of the field.", "The structure's stability wasn't tested in HSE06.", "The remaining notes are on the crystal's structure and ground state.", "The gap in r²SCAN is typically 20 to 30% too narrow, by our tests."], "structure": {"cell": {"a": 4.064, "c": 36.991}, "sites": [["La", "6c", 0, 0, 0.2077], ["In", "6c", 0, 0, 0.0377], ["P", "6c", 0, 0, 0.4022], ["O", "6c", 0, 0, 0.1428]], "relaxed_in": "r²SCAN", "starting_structure": "a guess, made by putting other elements into another crystal's structure, and relaxing or resizing it with learned potentials"}, "values": {"electronic_permittivity": 7.81, "refractive_index": 2.79, "principal_refractive_indices": [2.749, 2.818, 2.818], "birefringence": 0.068, "reflectance_below_the_gap": 0.224, "electronic_polarisability_Å3_per_formula_unit": 14.6, "electronic_permittivity_tensor": [[7.94, 0, 0], [0, 7.94, 0], [0, 0, 7.56]], "born_charges_e": [{"site": "La", "mean": 4.63, "tensor": [[3.97, 0, 0], [0, 3.97, 0], [0, 0, 5.96]]}, {"site": "In", "mean": 1.98, "tensor": [[2.36, 0, 0], [0, 2.36, 0], [0, 0, 1.22]]}, {"site": "P", "mean": -3.11, "tensor": [[-3.34, 0, 0], [0, -3.34, 0], [0, 0, -2.65]]}, {"site": "O", "mean": -3.5, "tensor": [[-2.98, 0, 0], [0, -2.98, 0], [0, 0, -4.52]]}]}, "ground_state": {"method": "r²SCAN", "program": "dft", "energy_above_hull_meV_per_atom": 0, "magnetic_order": "none"}, "notes_on_the_results": {"notes": ["The field's first k-mesh was too coarse, so HSE06's response is from a finer one."]}, "run_times": {"this_property": ["HSE06 single point (8 atoms, 25 k-points): 9 s on 16 vCPUs (AMD EPYC).", "HSE06 DFPT permittivity and Born charges with their ground state (8 atoms, 25 k-points): 4.0 min on 16 vCPUs (AMD EPYC).", "r²SCAN DFPT permittivity and Born charges with their ground state (8 atoms, 25 k-points): 40 s on 4 vCPUs (AMD EPYC).", "r²SCAN DFPT permittivity and Born charges with their ground state (8 atoms, 100 k-points, further k-points of its own for the field's response): 24 s on 16 vCPUs (AMD EPYC).", "HSE06 DFPT permittivity and Born charges with their ground state (8 atoms, 98 k-points, further k-points of its own for the field's response): 55 s on 32 vCPUs (AMD EPYC).", "Together these used 1.8 vCPU-hours."]}}